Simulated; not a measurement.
{"formula": "La2O2(SO4)", "space_group": "C2/c", "property": "point defect", "of": {"defect": "Cl on O's site", "site": ["O", "8f", 0.2473, 0.4869, 0.6236]}, "method": {"name": "r²SCAN supercell at one k-point, searched from several starting structures in PBEsol, corrected for its size, and set against HSE06's band edges", "program": "VASP 6.6.1, with our DFT code for the band edges and the permittivity, and pydefect 0.10.1 for the correction", "known_error": "Twenty donors' levels were 0.15 eV from measured ones on average, but the seven deeper than 0.1 eV were 0.4 off and the worst 1.4; formation energies were 0.5 eV off for Schottky and Frenkel pairs, nearly all in halides, and a like calculation of neutral oxygen vacancies was 0.8 eV off."}, "notes": ["Only the nearest neighbours are listed, so longer bonds may be left out.", "The remaining notes are on the crystal's structure and ground state.", "The gap in r²SCAN is typically 20 to 30% too narrow, by our tests."], "caution": "Some of these results are doubtful; see the notes after them.", "values": {"stable_charges": null, "transition_levels": null, "formation_energy_with_fermi_level_at_valence_band_top_eV": null, "formation_energy_with_fermi_level_in_mid_gap_eV": null}, "structure": {"cell": {"a": 14.409, "b": 4.288, "c": 8.389, "beta": 107.05}, "sites": [["La", "8f", 0.1673, 0.0057, 0.0836], ["S", "4e", 0, 0.442, 0.25], ["O", "8f", 0.001, 0.2387, 0.3941], ["O", "8f", 0.0888, 0.3657, 0.7931], ["O", "8f", 0.2473, 0.4869, 0.6236]], "relaxed_in": "r²SCAN", "starting_structure": "a calculated one from the Materials Project"}, "ground_state": {"method": "r²SCAN", "program": "our DFT code", "energy_above_hull_meV_per_atom": 0, "magnetic_order": "none"}, "notes_on_the_results": {"notes": ["Charges from +1 to −3 were calculated, in a supercell of 72 atoms whose images lie 9.6 Å apart. There, at one mean-value k-point, away from Γ, VASP relaxed 22 defect structures with PBEsol, and then, with r²SCAN, the best at each charge that the defect held. A relaxation stops, often at its first step in the second functional, once it is predicted to gain under 4 meV more in the first or 8 meV in the second, and that gain is counted. One that runs out of steps may have up to 50 meV left. The size correction (after Kumagai and Oba) uses a static permittivity of 10.3 to 17.3 by axis. Of three sites it is on the one that is lowest at a charge of +1, by 1.47 and 1.79 eV in PBEsol. Its other charges were started only there, and on another site its levels may differ.", "The band edges are HSE06's, by our DFT code, 6.8 eV apart. Aligned by the mean electrostatic potential, HSE06's valence-band top lies 0.68 eV below r²SCAN's, and its conduction-band bottom 0.79 eV above r²SCAN's, whose gap is 5.33 eV with the supercell's settings. Unless it is said below, a deep level stays put while those edges move, so its depth changes by that edge's shift.", "The defect's levels aren't settled, since at a charge of −2 a run didn't finish or didn't settle, and at a charge of −3 the whole cell rearranged. Started from the same rearrangement, the perfect supercell gains nothing that matters in PBEsol, so the rearrangement is the defect's own, and reaches too far for this cell.", "The study goes on without counting those runs of the defect, so none of the numbers below is settled. As the Fermi level rises through the gap, the defect's charge goes from +1 to −1, then −3. (+1/−1) lies 4.75 eV above the valence-band top and 2.05 eV below the conduction-band bottom. It takes more than one electron at once (negative U), and there the charge 0 lies 1.18 eV higher. (−1/−3) lies 4.93 eV above the valence-band top and 1.86 eV below the conduction-band bottom. It takes more than one electron at once (negative U), and there the charge −2 lies 0.96 eV higher. A missing state could only deepen the donor level.", "At a charge of +1, it has 4 La at 2.69 to 2.74 Å and 7 O at 2.91 to 3.12 Å, where O had 4 La at 2.38 to 2.44 Å and 7 O at 2.78 to 3.10 Å. At a charge of −1, it has 4 La at 2.73 Å and 8 O at 2.92 to 3.19 Å, where O had 4 La at 2.38 to 2.44 Å and 7 O at 2.78 to 3.10 Å, and one O atom has moved 1.2 Å away from the defect's site. At a charge of −3, it has 4 La at 2.70 to 2.81 Å and 7 O at 2.76 to 3.27 Å, where O had 4 La at 2.38 to 2.44 Å and 7 O at 2.78 to 3.10 Å, and one O atom has moved 1.0 Å off its site.", "Formation energy, not settled: 2.24 eV with the Fermi level in mid-gap (−1.16 eV at the valence-band top and −2.18 eV at the conduction-band bottom), under the conditions of growth that favour the defect most, with chemical potentials, counted from the elements at 0 K, of −1.60 eV for Cl and −2.19 eV for O, in equilibrium with elemental S, solid La₂(SO₄)₃ (structure by analogy) and solid LaOCl from the Materials Project. Where the energy is below zero, the defect would form until it had moved the Fermi level.", "At a charge of −2 and −3 at least one starting structure didn't settle, or rearranged the whole cell, and is left out. Much of the conduction-band bottom lies on La, whose 4f levels r²SCAN misplaces, so the defect's levels are less sure than usual.", "These further numbers aren't settled. Another state at a charge of −3 isn't counted, since the whole cell rearranged. If it is counted, then by r²SCAN's own states, at +1, 0, −1, −2 and −3, (+1/−3) lies 2.27 eV below the conduction-band bottom."]}, "run_times": {"this_property": ["Our DFT code, r²SCAN single point (18 atoms, 36 k-points): 9 s on 4 vCPUs (AMD EPYC).", "Our DFT code, HSE06 single point with band energies (18 atoms, 30 k-points, bands at 3 k-points): 90 s on 16 vCPUs (AMD EPYC).", "Our DFT code, r²SCAN single point with band energies (18 atoms, 80 k-points, bands at 4 k-points): 16 s on 4 vCPUs (AMD EPYC).", "Our DFT code, r²SCAN DFPT Γ-point phonons, permittivity and Born charges with their ground state (18 atoms, 36 k-points, further k-points of its own for the field's response): 34 s on 16 vCPUs (AMD EPYC).", "pydefect, finite-size charge corrections, 29 runs: 2 to 3 s each on 4 vCPUs, summing to 76 s.", "Its runs, timed or not, include those on the perfect crystal, and any on an element, but not those behind its hull of competing phases."]}}